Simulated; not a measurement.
{"formula": "Ag7Au2", "space_group": "P-31m", "property": "electric field gradients and quadrupole couplings", "method": {"name": "r²SCAN", "program": "dft", "known_error": "These runs use's own PAW data, which differ from the ground state's."}, "notes": ["The gradients are for atoms at rest. Vzz is the tensor's principal value of largest size. A coupling is the size of eQVzz/h, for the isotope's tabulated quadrupole moment Q (Stone, IAEA, INDC(NDS)-0833, 2021). A site's number counts its element's sites in the structure's order.", "Spin–orbit coupling is left out, which can move the gradients at and beside Au. In our tests it moved some heavy elements' by next to nothing, and Bi's in Bi₂Se₃ by over half."], "caution": "Some of these results are doubtful; see the notes after them.", "values": {"sites": {"Ag1": {"Vzz_1e21_V_per_m2": 4.08, "asymmetry": 0.0}, "Ag2": {"Vzz_1e21_V_per_m2": -1.73, "asymmetry": 0.47}, "Au": {"Vzz_1e21_V_per_m2": 4.81, "asymmetry": 0.0, "Vzz_axis": "along c", "isotope": "197Au", "quadrupole_coupling_size_MHz": 63.6, "highest_NQR_line_MHz": 31.8}}}, "structure": {"cell": {"a": 5.027, "c": 7.122}, "sites": [["Ag", "1a", 0, 0, 0], ["Ag", "6k", 0.3336, 0, 0.3348], ["Au", "2c", "1/3", "2/3", 0]], "relaxed_in": "r²SCAN", "starting_structure": "a calculated one from the Alexandria database"}, "ground_state": {"method": "r²SCAN", "program": "dft", "energy_above_hull_meV_per_atom": 14, "magnetic_order": "none"}, "notes_on_the_results": {"notes": ["By Löwdin's projections in the DFT code, Au's d orbitals hold 9.80 electrons, and dxy + dx²−y² − (dxz + dyz)/2 − dz² is 0.00, with z along the axis of Vzz. These counts move charge from anions to cations, so they compare only between sites with like neighbours, and to about 0.03 electron. A positive imbalance makes Vzz more positive, but uneven p orbitals, which aren't counted, often outweigh it.", "The gradient at Au is less sure than the known error says. Those of linear gold(I) were 11 to 38% too small, and those of square-planar gold(III) up to 1.9 mm/s off, most of all where the measured one is near zero.", "At Ag1 and Ag2, a coarser mesh of k-points may change the gradient by up to a quarter, or by 0.04 × 10²¹ V/m² where it is small."]}, "run_times": {"this_property": ["r²SCAN single point with electric field gradients (9 atoms, 3,072 k-points): 52 s on 4 vCPUs (AMD EPYC).", "r²SCAN single point with electric field gradients on a coarser k-mesh as a check (9 atoms, 1,296 k-points): 68 s on 4 vCPUs (Intel Xeon).", "r²SCAN single point (9 atoms, 700 k-points): 30 s on 4 vCPUs (AMD EPYC).", "Together these used 10 vCPU-minutes."]}}